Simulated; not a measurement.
{"formula": "DyAs", "space_group": "Fm-3m", "property": "relaxed structure and ground state", "method": {"name": "r²SCANh", "program": "our DFT code", "in_general": "The crystal is relaxed with density functional theory in our DFT code, a plane-wave PAW code, using r²SCANh, a hybrid of r²SCAN with a tenth of exact exchange, with spin. DFT starts from a learned potential's guess (PET-MAD or PET-OMat) where that lies near the starting structure, and from the starting structure too where the guess goes far. A few collinear magnetic orders are tried wherever a moment survives, and the relaxation keeps the starting symmetry unless such an order lowers it. All this is at 0 K, for perfectly ordered crystals, without zero-point energy, spin–orbit coupling, a Hubbard U or long-range dispersion forces. Here r²SCAN relaxes each crystal first and searches its magnetic orders. r²SCANh then relaxes it again on a coarser k-mesh, and its energy is corrected to the usual mesh by the change that r²SCAN shows between the two. That leaves an error of about 2 meV per atom in an insulator, and up to 20 in a metal. Where both functionals give a crystal no moments and a gap of over 0.15 eV, and r²SCAN shows that the coarser mesh displaces its structure, that is corrected in the same way.", "caveats": ["Holding 4f in the core can leave false steps in formation energy against La and Lu, which keep it in the valence. We haven't measured them in r²SCANh. A frozen 4f shell overstates the lanthanides' contraction. In our r²SCAN tests against measured cells, insulators' volumes were typically 2% too large with Pr or Nd and 1 to 2% too small with Dy to Tm, against 0.5% too large with Y, La or Lu.", "Our PAW files hold the 4f electrons of Dy in the core, as those of a trivalent ion, so its 4f moments and levels are left out unless a method treats that shell by name."]}, "notes": ["Dy is calculated as trivalent, with its 4f electrons held in the core, so their moment and levels are left out. Its PAW file is pslibrary's, regenerated by Quantum ESPRESSO 7.5's atomic code with an added f projector that was set by agreement with VASP.", "Holding 4f in the core can leave false steps in formation energy against La and Lu, which keep it in the valence. We haven't measured them in r²SCANh. A frozen 4f shell overstates the lanthanides' contraction. In our r²SCAN tests against measured cells, insulators' volumes were typically 2% too large with Pr or Nd and 1 to 2% too small with Dy to Tm, against 0.5% too large with Y, La or Lu.", "r²SCANh began from r²SCAN's result, and ran on a coarser k-mesh. Its energy is corrected to the usual mesh by the change that r²SCAN shows between the two, which in a metal leaves it uncertain by 5 to 20 meV per atom."], "values": {"volume_Å3_per_atom": 24.42, "density_g_per_cm3": 8.07, "formation_energy_eV_per_atom": -1.856, "band_gap_eV": 0.0, "magnetic_order_without_4f_moments": "none"}, "structure": {"cell": {"a": 5.802}, "sites": [["Dy", "4a", 0, 0, 0], ["As", "4b", 0.5, 0.5, 0.5]], "relaxed_in": "r²SCANh", "starting_structure": "a measured one from the Crystallography Open Database", "before_relaxation": {"space_group": "Fm-3m", "cell": {"a": 5.78}, "sites": [["Dy", "4a", 0, 0, 0], ["As", "4b", 0.5, 0.5, 0.5]]}}, "measured": ["Measured at an unlisted temperature: a = 5.780 Å (Wyckoff, Crystal Structures, volume 1, 1963; COD 9008623). The relaxed volume is 1.1% larger."], "notes_on_the_results": {"notes": ["Relaxed DyAs: space group Fm-3m, 2 atoms in the primitive cell, 24.42 Å³ per atom, 8.07 g/cm³", "Neighbours: Dy has 6 As at 2.90 Å [DyAs₆ octahedron]. As has 6 Dy at 2.90 Å.", "Formation energy: −1.856 eV per atom, from hcp Dy (space group P6_3/mmc, with weak ferromagnetic 5d moments in r²SCANh) and grey As (space group R-3m).", "Magnetism: no moments. Dy's 4f moment is left out, since its 4f electrons are held in the core. No lower state with moments came from a search in r²SCAN.", "r²SCAN had relaxed the crystal to 24.42 Å³ per atom.", "Band gap (r²SCANh): none, so it is a metal."]}, "run_times": {"this_calculation": ["Our DFT code, r²SCAN single point, 6 runs (2 atoms): from 2 s (10×10×10 k-mesh, light settings) to 8 s (10×10×10 k-mesh, spin-polarised, light settings) on 4 vCPUs (Intel Xeon), summing to 27 s.", "Our DFT code, r²SCAN relaxation, 2 runs (2 atoms, 4 steps): 13 s (12×12×12 k-mesh) and 16 s (16×16×16 k-mesh) on 4 vCPUs (Intel Xeon).", "Our DFT code, r²SCANh relaxation (2 atoms, 1,024 k-points, 2 steps): 56 s on 16 vCPUs (AMD EPYC).", "Together these used 19 vCPU-minutes."]}}